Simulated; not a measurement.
{"fragment": "CHNH", "formula": "CH2N", "face": "HfN(100)", "about": "Part of a network of reactions for the thermal atomic layer deposition of HfN on itself. The slab was cut from the crystal at rev-vdW-DF2's lattice (a = 4.529 Å), and is 6.9 Å thick, with its lowest 50% of atoms held and Hf and N outermost. In rev-vdW-DF2 it had the lowest surface energy of 6 endings with the film's own formula, of 6 low-index faces that aren't polar, each in its smallest cell. In rev-vdW-DF2's tests of this slab with Cl, CO and an adatom, a finer k-mesh than the energies' moved an energy of adsorption by up to 0.02 eV (1.1%), a wider cell (where the site was the same) by 0.01 eV (0.6%), and more held layers by 0.07 eV (3.0%), where the percentages are of those energies' mean size. Its low work function can bring the program's warning of density in the vacuum, but 7.5 Å more vacuum moved the energies of NH₃, NH₂ and Br by at most 0.001 eV (0.1% of their binding). Vibrations are taken on a rigid slab, so by the reduced mass the stretch of a bond to one of its N, other than H's, can be a quarter or more too low.", "method": "Plane-wave PAW DFT. rev-vdW-DF2 made the structures and vibrations, from starts that learned potentials proposed, and r²SCAN+rVV10, optB88-vdW and RPBE are single points on those structures. optB88-vdW is close kin to rev-vdW-DF2, so their agreement shows little, and RPBE has no dispersion, so it binds large fragments too weakly. A star marks what is adsorbed. Each fragment is alone in its cell on a clean face, where a film that grows is crowded and rough. Energies are electronic, with no zero-point energy unless they say so. The slab is Hf40N40, with its lowest 40 atoms held, in a cell of 1.03 nm² by 22.5 Å, with a dipole correction. Its k-mesh is 2×2 shifted for structures and 3×3 for energies, which are extrapolated from a Gaussian smearing of 0.2 eV. Each energy had a search for lower electronic states. rev-vdW-DF2's also tested for a magnet, and the other methods have spin only where it found one. Free molecules and solids were relaxed in rev-vdW-DF2 too, in cells and meshes of their own, and each method has one cutoff for them and the slab. Atoms count as bonded within 1.22 times the sum of their covalent radii plus 0.1 Å, and hollows of different stacking aren't told apart. Wavenumbers are with the slab held still, so by the reduced mass the stretch of a bond to one of its atoms is too low, by up to about half where that atom is much the lighter.", "search": "The learned potential PET-MAD relaxed 40 starts, which were made by docking it at random sites. It then tried 16 changes to the lowest. Another learned potential relaxed 96 more starts. DFT relaxed 2 of the proposed structures.", "known_errors": ["Against 9 binding energies of H, O and small molecules on Ru, Rh and Ir, derived from measurements, the mean absolute error was 0.33 eV (29% of the mean size) in rev-vdW-DF2, 0.49 (43%) in r²SCAN+rVV10, 0.33 (29%) in optB88-vdW and 0.29 (25%) in RPBE. In rev-vdW-DF2, all of them were too strong. RPBE's error is mostly that of NH₃ and two alkanes, which it binds too weakly or not at all. In rev-vdW-DF2, 7 differences between them of over 0.2 eV (0.61 on average) were 25% off, and 100% had the right sign. So rev-vdW-DF2 missed our pass mark (0.2 eV and 25%, with differences under 50% off and 85% right in sign). Trends between faces are barely tested. No measured case had a halogen, a precursor or a large ligand, or was on Mo or a compound.", "A random 75 early fragments were searched again, about three times as hard and from another seed. In rev-vdW-DF2 that found a state over 0.1 eV lower (3% of a mean formation energy) in 6 of them, by at most 0.8 eV. The larger ones among them had had about 50 to 65 starts on PET-MAD, where later ones have 112."], "formation_energy_eV": {"reaction": "CH4(g) + NH3(g) → CHNH* + 2.5 H2(g)", "rev-vdW-DF2": 0.94, "r²SCAN+rVV10": 0.95, "optB88-vdW": 0.74, "RPBE": 1.51, "range": "0.77 eV, 74% of their mean size (0.21 eV without RPBE)", "signs": "agree"}, "in_rev-vdW-DF2": {"bonded": "C to 1 Hf; N to 1 Hf", "bonds_to_the_slab_Å": {"C1–Hf(s)": [2.33], "N3–Hf(s)": [2.27]}, "own_bonds_Å": {"C1–H2": 1.11, "C1–N3": 1.33, "N3–H4": 1.03}, "bader_charge_e": -0.81, "bader_charges_e": {"C1": 0.15, "H2": -0.03, "N3": -1.24, "H4": 0.32}, "work_function_eV": {"clean": 2.87, "with_it": 2.84}, "d_band_centre_of_the_bonded_atoms_when_clean_eV": 1.44, "largest_move_of_a_slab_atom_Å": 0.19, "wavenumbers_cm-1": "143 218 305 351 454 516 956 1147 1316 1356 2844 3278", "poses_and_their_eV_above_it_on_the_structures_mesh": [["C to 1 Hf; N to 1 Hf", 0.0], ["C to 2 Hf; N to 2 Hf", 0.58]], "structure_Å": "C1 0.00 0.00 2.16; H2 0.14 -0.40 3.19; N3 -0.42 1.26 2.11; H4 -0.57 1.71 3.02; Hf(s) 0.31 -0.94 0.05; Hf(s) -0.69 2.08 0.02"}, "run_times": ["a search for a fragment's poses with the learned potential PET-MAD (84 atoms): 178 s on 16 vCPUs (AMD EPYC).", "relaxations with a learned potential, and not DFT (84 atoms): 13 s on one shared H100.", "rev-vdW-DF2 relaxation of a slab, 3 runs (80 to 84 atoms): 41 to 128 s each on 16 vCPUs (AMD EPYC, Intel Xeon).", "rev-vdW-DF2 single point on a slab, with a search for lower electronic states, 3 runs (80 to 84 atoms): 29 to 608 s each on 16 vCPUs (AMD EPYC, Intel Xeon).", "r²SCAN+rVV10 single point on a slab, with a search for lower electronic states, 2 runs (80 to 84 atoms): 223 to 399 s each on 16 vCPUs (AMD EPYC, Intel Xeon).", "optB88-vdW single point on a slab, with a search for lower electronic states, 2 runs (80 to 84 atoms): 80 to 164 s each on 16 vCPUs (AMD EPYC, Intel Xeon).", "RPBE single point on a slab, with a search for lower electronic states, 2 runs (80 to 84 atoms): 51 to 264 s each on 16 vCPUs (AMD EPYC, Intel Xeon).", "rev-vdW-DF2 force constants of an adsorbate by finite differences in the DFT code (84 atoms): 1,015 s on 16 vCPUs (AMD EPYC)."]}